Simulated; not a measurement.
{"formula": "C22H34N2Ni2O20", "space_group": "P-1", "property": "band gap", "method": {"name": "HSE06, without phonons or spin–orbit coupling", "program": "dft", "known_error": "In our tests on 44 magnetic insulators of 3d metals, HSE06 missed the measured gap, mostly an edge of absorption, by 0.7 eV on average, and was usually too wide."}, "notes": ["The least direct gap is taken within one spin.", "Excitations within a partly filled d shell can absorb light far below this gap.", "Coordinates of k are in the reciprocal axes of the conventional cell.", "The remaining notes are on the crystal's structure and ground state.", "r²SCAN+rVV10 can choose the wrong magnetic order, or give one to a crystal that really has none."], "caution": "The crystal's structure or ground state is in some doubt; see the notes after the results.", "values": {"band_gap_eV": 4.5, "gap_type": "indirect", "valence_top_at": "zone-boundary point k = (0, 0, 0.5)", "conduction_bottom_at": "zone-boundary point k = (0.5, 0, 0)", "least_direct_gap_eV": 4.55, "least_direct_gap_at": "zone-boundary point k = (0.5, −0.5, 0)"}, "structure": {"cell": {"a": 6.998, "b": 10.421, "c": 10.348, "alpha": 111.05, "beta": 90.03, "gamma": 102.02}, "sites": [["N", "2i", 0.0189, 0.0199, 0.6446], ["H", "2i", 0.0397, 1.0042, 0.2723], ["H", "2i", 0.0863, 0.1899, 0.4899], ["H", "2i", 0.0827, 0.3224, 0.8307], ["H", "2i", 0.1375, 0.8209, 0.328], ["H", "2i", 0.1556, 0.0907, 0.6798], ["H", "2i", 0.1589, 0.8092, 0.7971], ["H", "2i", 0.1605, 0.8508, 0.5782], ["H", "2i", 0.2618, 0.4083, 0.3343], ["H", "2i", 0.2638, 0.9947, 0.4333], ["H", "2i", 0.2639, 0.1453, 0.1793], ["H", "2i", 0.2893, 0.9668, 0.8357], ["H", "2i", 0.3221, -0.0058, 0.1455], ["H", "2i", 0.3152, 0.3998, 0.4769], ["H", "2i", 0.3301, 0.7637, 0.9405], ["H", "2i", 0.4069, 0.5601, 0.2234], ["H", "2i", 0.4365, 0.2687, 0.5899], ["H", "2i", 0.4314, 0.6343, 0.4766], ["Ni", "1a", 0, 0, 0], ["Ni", "1g", 0, 0.5, 0.5], ["C", "2i", 0.0516, 0.8889, 0.5354], ["C", "2i", 0.1227, 0.9188, 0.4091], ["C", "2i", 0.1181, 0.5296, 0.7323], ["C", "2i", 0.1642, 0.4218, 0.9042], ["C", "2i", 0.1962, 0.5416, 0.8702], ["C", "2i", 0.2033, 0.2967, 0.064], ["C", "2i", 0.2367, 0.4282, 0.0319], ["C", "2i", 0.3012, 0.6697, 0.9657], ["C", "2i", 0.344, 0.5561, 0.1261], ["C", "2i", 0.3761, 0.6774, 0.0938], ["C", "2i", 0.4945, 0.1867, 0.8115], ["O", "2i", 0.0225, 0.4118, 0.648], ["O", "2i", 0.1034, 0.1854, 0.9734], ["O", "2i", 0.1463, 0.6361, 0.6957], ["O", "2i", 0.1588, 0.9098, 0.8405], ["O", "2i", 0.2123, 0.0425, 0.1577], ["O", "2i", 0.2611, 0.4593, 0.436], ["O", "2i", 0.278, 0.3036, 0.1783], ["O", "2i", 0.391, 0.1889, 0.7126], ["O", "2i", 0.4462, 0.2952, 0.508], ["O", "2i", 0.4916, 0.0778, 0.8391]], "relaxed_in": "r²SCAN+rVV10", "starting_structure": "a measured one from the Crystallography Open Database"}, "ground_state": {"method": "r²SCAN+rVV10", "program": "dft", "energy_above_hull_meV_per_atom": 106, "band_gap_eV": 2.87, "magnetic_order": "ferrimagnetic", "kind_of_order_is_decided_in_this_method": false}, "notes_on_the_results": {"notes": ["Both edges belong to the spin of the positive moments.", "The remaining notes are on the crystal's structure and ground state.", "The magnetic order is undecided, since the lowest states are too close to rank with confidence."]}, "run_times": {"this_property": ["HSE06 single point with band energies (80 atoms, 12 k-points, bands at 6 k-points, spin-polarised): 81 s on 32 vCPUs (AMD EPYC)."]}}